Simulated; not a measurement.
{"series": "Responses to fields and strains: ZrO2 with n uncompensated anion vacancies, in a cell of 32 formula units, as a (111) film at -2% strain", "what_changes": "the number n", "about": "These values are gathered from the members' own records, and the series may have further members that aren't given here. A pair of members is compared in the methods that have both. The methods disagree on it if two put it in opposite orders, each by more than any stated margin, and it's otherwise too close to tell if one is within that margin. Signs are counted likewise. A percentage is null where the mean size is within the margin. Agreement between methods doesn't show that they're right.", "quantities": [{"quantity": "the polar phase's static permittivity normal to the film", "methods_and_checks": ["DFT, for one domain at 0 K, from structures that the learned potential PET-MAD proposed. Each functional has its own relaxations. Against measurements, the static permittivity of stress-free cells in r²SCAN+rVV10 had errors of −31 to +145% (8 values) in HfO2 and its alloys and −11 to +27% (6 values) in ZrO2 and its alloys."], "members": [{"member": "n = 0 (Zr32O64)", "r²SCAN+rVV10": 25.0, "r²SCAN": 25.9, "PBEsol": 26.3, "LDA": 24.5}, {"member": "n = 1 (Zr32O63)", "r²SCAN+rVV10": 25.1, "r²SCAN": 25.9, "PBEsol": 26.4, "LDA": 24.6}, {"member": "n = 2 (Zr32O62)", "r²SCAN+rVV10": 25.2, "r²SCAN": 25.9, "PBEsol": 26.4, "LDA": 24.8}], "agreement": {"margin": 0.2, "all methods": {"on_each_member's_sign": {"agree": 3, "disagree": 0}, "on_each_pair's_order": {"agree": 0, "disagree": 0, "too_close_to_tell": 3}}, "r²SCAN against r²SCAN+rVV10": {"on_each_member's_sign": {"agree": 3, "disagree": 0}, "on_each_pair's_order": {"agree": 0, "disagree": 0, "too_close_to_tell": 3}, "mean_difference": 0.8, "mean_absolute_difference_as_percent_of_the_mean_size": 3.2, "mean_absolute_difference_in_changes_between_members_as_percent_of_their_mean_size": null}, "PBEsol against r²SCAN+rVV10": {"on_each_member's_sign": {"agree": 3, "disagree": 0}, "on_each_pair's_order": {"agree": 0, "disagree": 0, "too_close_to_tell": 3}, "mean_difference": 1.27, "mean_absolute_difference_as_percent_of_the_mean_size": 5.0, "mean_absolute_difference_in_changes_between_members_as_percent_of_their_mean_size": null}, "LDA against r²SCAN+rVV10": {"on_each_member's_sign": {"agree": 3, "disagree": 0}, "on_each_pair's_order": {"agree": 0, "disagree": 0, "too_close_to_tell": 3}, "mean_difference": -0.467, "mean_absolute_difference_as_percent_of_the_mean_size": 1.9, "mean_absolute_difference_in_changes_between_members_as_percent_of_their_mean_size": null}}}, {"quantity": "the polar phase's e33, in C/m²", "methods_and_checks": ["DFT, for one domain at 0 K, from structures that the learned potential PET-MAD proposed. Each functional has its own relaxations. Signs are for an axis along the polarisation, as counted from the fluorite structure. This quantity wasn't checked against measurements in HfO2 or ZrO2."], "members": [{"member": "n = 0 (Zr32O64)", "r²SCAN+rVV10": -2.21, "r²SCAN": -1.94, "PBEsol": -2.08, "LDA": -2.4}, {"member": "n = 1 (Zr32O63)", "r²SCAN+rVV10": -2.44, "r²SCAN": -2.13, "PBEsol": -2.29, "LDA": -2.65}, {"member": "n = 2 (Zr32O62)", "r²SCAN+rVV10": -2.7, "r²SCAN": -2.36, "PBEsol": -2.54, "LDA": -2.94}], "agreement": {"margin": 0.015, "all methods": {"on_each_member's_sign": {"agree": 3, "disagree": 0}, "on_each_pair's_order": {"agree": 3, "disagree": 0}}, "r²SCAN against r²SCAN+rVV10": {"on_each_member's_sign": {"agree": 3, "disagree": 0}, "on_each_pair's_order": {"agree": 3, "disagree": 0}, "mean_difference": 0.307, "mean_absolute_difference_as_percent_of_the_mean_size": 12.5, "mean_absolute_difference_in_changes_between_members_as_percent_of_their_mean_size": 14.3}, "PBEsol against r²SCAN+rVV10": {"on_each_member's_sign": {"agree": 3, "disagree": 0}, "on_each_pair's_order": {"agree": 3, "disagree": 0}, "mean_difference": 0.147, "mean_absolute_difference_as_percent_of_the_mean_size": 6.0, "mean_absolute_difference_in_changes_between_members_as_percent_of_their_mean_size": 6.1}, "LDA against r²SCAN+rVV10": {"on_each_member's_sign": {"agree": 3, "disagree": 0}, "on_each_pair's_order": {"agree": 3, "disagree": 0}, "mean_difference": -0.213, "mean_absolute_difference_as_percent_of_the_mean_size": 8.7, "mean_absolute_difference_in_changes_between_members_as_percent_of_their_mean_size": 10.2}}}, {"quantity": "the polar phase's d33 with its plane clamped, in pm/V", "methods_and_checks": ["DFT, for one domain at 0 K, from structures that the learned potential PET-MAD proposed. Each functional has its own relaxations. Signs are for an axis along the polarisation, as counted from the fluorite structure. This quantity wasn't checked against measurements in HfO2 or ZrO2."], "members": [{"member": "n = 0 (Zr32O64)", "r²SCAN+rVV10": -3.53, "r²SCAN": -3.79, "PBEsol": -3.43, "LDA": -3.14}, {"member": "n = 1 (Zr32O63)", "r²SCAN+rVV10": -3.5, "r²SCAN": -3.62, "PBEsol": -3.38, "LDA": -3.22}, {"member": "n = 2 (Zr32O62)", "r²SCAN+rVV10": -3.39, "r²SCAN": -3.41, "PBEsol": -3.26, "LDA": -3.25}], "agreement": {"margin": 0.05, "all methods": {"on_each_member's_sign": {"agree": 3, "disagree": 0}, "on_each_pair's_order": {"agree": 0, "disagree": 2, "too_close_to_tell": 1}}, "r²SCAN against r²SCAN+rVV10": {"on_each_member's_sign": {"agree": 3, "disagree": 0}, "on_each_pair's_order": {"agree": 2, "disagree": 0, "too_close_to_tell": 1}, "mean_difference": -0.133, "mean_absolute_difference_as_percent_of_the_mean_size": 3.8, "mean_absolute_difference_in_changes_between_members_as_percent_of_their_mean_size": 171.4}, "PBEsol against r²SCAN+rVV10": {"on_each_member's_sign": {"agree": 3, "disagree": 0}, "on_each_pair's_order": {"agree": 2, "disagree": 0, "too_close_to_tell": 1}, "mean_difference": 0.117, "mean_absolute_difference_as_percent_of_the_mean_size": 3.4, "mean_absolute_difference_in_changes_between_members_as_percent_of_their_mean_size": 21.4}, "LDA against r²SCAN+rVV10": {"on_each_member's_sign": {"agree": 3, "disagree": 0}, "on_each_pair's_order": {"agree": 0, "disagree": 1, "too_close_to_tell": 2}, "mean_difference": 0.27, "mean_absolute_difference_as_percent_of_the_mean_size": 7.8, "mean_absolute_difference_in_changes_between_members_as_percent_of_their_mean_size": 178.6}}}, {"quantity": "the tetragonal phase's static permittivity normal to the film, with its fourfold axis at about 55° to the film's normal", "methods_and_checks": ["DFT, for one domain at 0 K, from structures that the learned potential PET-MAD proposed. Each functional has its own relaxations. Against measurements, the static permittivity of stress-free cells in r²SCAN+rVV10 had errors of −31 to +145% (8 values) in HfO2 and its alloys and −11 to +27% (6 values) in ZrO2 and its alloys."], "members": [{"member": "n = 0 (Zr32O64)", "r²SCAN+rVV10": 66.5, "r²SCAN": 67.0, "PBEsol": 71.1, "LDA": 49.6}, {"member": "n = 1 (Zr32O63)", "r²SCAN+rVV10": 66.8, "r²SCAN": 73.7, "PBEsol": 73.3, "LDA": 51.8}, {"member": "n = 2 (Zr32O62)", "r²SCAN+rVV10": 36.5, "PBEsol": 38.9, "LDA": 38.9}], "agreement": {"margin": 0.5, "all methods": {"on_each_member's_sign": {"agree": 3, "disagree": 0}, "on_each_pair's_order": {"agree": 2, "disagree": 0, "too_close_to_tell": 1}}, "PBEsol against r²SCAN+rVV10": {"on_each_member's_sign": {"agree": 3, "disagree": 0}, "on_each_pair's_order": {"agree": 2, "disagree": 0, "too_close_to_tell": 1}, "mean_difference": 4.5, "mean_absolute_difference_as_percent_of_the_mean_size": 8.0, "mean_absolute_difference_in_changes_between_members_as_percent_of_their_mean_size": 13.5}, "LDA against r²SCAN+rVV10": {"on_each_member's_sign": {"agree": 3, "disagree": 0}, "on_each_pair's_order": {"agree": 2, "disagree": 0, "too_close_to_tell": 1}, "mean_difference": -9.83, "mean_absolute_difference_as_percent_of_the_mean_size": 20.2, "mean_absolute_difference_in_changes_between_members_as_percent_of_their_mean_size": 63.7}, "r²SCAN against r²SCAN+rVV10": {"on_each_member's_sign": {"agree": 2, "disagree": 0}, "on_each_pair's_order": {"agree": 0, "disagree": 0, "too_close_to_tell": 1}, "mean_difference": 3.7, "mean_absolute_difference_as_percent_of_the_mean_size": 5.6, "mean_absolute_difference_in_changes_between_members_as_percent_of_their_mean_size": null}}}]}